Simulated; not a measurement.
{"formula": "C9H12N2O4", "space_group": "Cc", "property": "effective masses", "method": {"name": "r²SCAN+rVV10 without spin–orbit coupling or phonons, as the bare bands' conductivity masses, averaged over each edge's carriers at 300 K", "program": "The DFT code and BoltzTraP2 26.3.1"}, "notes": ["A carrier's mass is the harmonic mean over directions.", "The distance to the next band is the least at one k-point, among the states within 0.1 eV of the edge.", "A density-of-states mass gives the effective density of states at 300 K, and can lie under the conductivity mass where a band isn't parabolic.", "Coordinates of k are in the reciprocal axes of the conventional cell.", "The remaining notes are on the crystal's structure and ground state.", "In a crystal of molecules, the gap in r²SCAN+rVV10 was typically 35 to 45% narrower than by G₀W₀ in our tests."], "caution": "Some of these results are doubtful; see the notes after them.", "structure": {"cell": {"a": 14.014, "b": 8.968, "c": 9.956, "beta": 127.9}, "sites": [["C", "4a", -0.0044, 0.0141, 0.0172], ["C", "4a", 0, 0.2282, 0.5], ["C", "4a", 0.0394, 0.3081, 0.6615], ["C", "4a", 0.0846, 0.098, 0.5302], ["C", "4a", 0.1864, 0.327, 0.2207], ["C", "4a", 0.2506, 0.2592, 0.3755], ["C", "4a", 0.2977, 0.1519, 0.2235], ["C", "4a", 0.3999, 0.3891, 0.9448], ["C", "4a", 0.4718, 0.1635, 0.8653], ["H", "4a", 0.0262, 0.053, 0.1417], ["H", "4a", 0.035, 0.4906, 0.308], ["H", "4a", 0.0898, 0.0867, 0.4256], ["H", "4a", 0.1219, 0.4168, 0.1684], ["H", "4a", 0.1753, 0.1056, 0.65], ["H", "4a", 0.1764, 0.2745, -0.0003], ["H", "4a", 0.2543, 0.2782, 0.4851], ["H", "4a", 0.3361, 0.0769, 0.1835], ["H", "4a", 0.3334, 0.3911, 0.8065], ["H", "4a", 0.376, 0.0767, 0.4708], ["H", "4a", 0.3524, 0.3762, -0.001], ["H", "4a", 0.4715, 0.3897, 0.4348], ["O", "4a", 0.0617, 0.4286, 0.4137], ["O", "4a", 0.1147, 0.2469, 0.8014], ["O", "4a", 0.376, 0.1622, 0.7214], ["O", "4a", 0.4871, 0.0677, 0.1412], ["N", "4a", 0.2177, 0.2589, 0.1294], ["N", "4a", 0.3192, 0.1502, 0.374]], "relaxed_in": "r²SCAN+rVV10", "starting_structure": "a measured one from the Crystallography Open Database"}, "values": {"electron_mass_mₑ": 11, "electron_masses_by_direction_mₑ": {"at 15° from [101]": 6.0, "at 9° from [10−1]": 16, "along b": 21}, "electron_density_of_states_mass_mₑ": 8.7, "effective_density_of_conduction_states_at_300_K_per_cm3": 6.5e+20, "conduction_bottom_at": "zone-boundary point k = (1, 0, 0)", "distance_to_the_next_conduction_band_eV": 0.0, "hole_mass_mₑ": 13, "hole_masses_by_direction_mₑ": {"at 2° from c": 7.2, "at 2° from the normal to the bc plane": 19, "along b": 24}, "hole_density_of_states_mass_mₑ": 10, "effective_density_of_valence_states_at_300_K_per_cm3": 8.1e+20, "valence_top_at": "Γ", "distance_to_the_next_valence_band_eV": 0.0}, "ground_state": {"method": "r²SCAN+rVV10", "program": "dft", "energy_above_hull_meV_per_atom": 191, "magnetic_order": "none"}, "notes_on_the_results": {"notes": ["HSE06 puts the valence top at zone-boundary point k = (0.5, 0.5, −0.5), so the holes' masses may differ from these.", "The remaining notes are on the crystal's structure and ground state.", "Its volume ends 7% smaller and its cell's a ends 6% shorter than in the measured structure from which it began. The calculation leaves out thermal and zero-point expansion."], "on_the_method": {"known_error": "We have no test on crystals of molecules or on bands as narrow as its electrons' and holes', whose masses depend strongly on the functional, and whose real carriers often hop as small polarons."}}, "run_times": {"this_property": ["r²SCAN+rVV10 single point with band energies, 6 runs (54 atoms, 24 k-points): from 9 s (bands at 1 k-point) to 1.8 min (bands at 320 k-points) on 16 vCPUs (Intel Xeon), summing to 5.4 min.", "BoltzTraP2, band interpolation and Boltzmann transport (54 atoms, 8 bands, 306 irreducible k-points): 6 s on 4 vCPUs (AMD EPYC).", "Together these used 87 vCPU-minutes."]}}